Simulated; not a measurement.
{"formula": "Ti2Co3In", "space_group": "P4/mmm", "property": "plasma frequency and Fermi velocity", "method": {"name": "r²SCAN", "program": "The DFT code and BoltzTraP2 26.3.1", "known_error": "In our tests on 28 metals, its plasma frequencies missed the measured ones by 13% in the median and were mostly too high, most of all in the magnets Fe and FeSn, at 1.7 and 2.6 times the measured."}, "notes": ["BoltzTraP2 interpolated the bands from 216 irreducible k-points. The sums over the Fermi surface are at 300 K, without spin–orbit coupling. The plasma frequency is Drude's, unscreened. All electrons are taken to have one mean free path λ, which isn't calculated. Correlations that make electrons heavier are left out.", "These are the figures of the magnetic order that is given, and can change much with that order.", "The remaining notes are on the crystal's structure and ground state.", "r²SCAN puts the magnetic metals Cr, Fe and Co too low in energy beside many of their compounds, so one that has been made can seem unstable, most of all where that element is among its competing phases.", "r²SCAN can give a metal moments that are too large, or that the real one lacks, and can choose the wrong order."], "caution": "The crystal's structure or ground state is in some doubt; see the notes after the results.", "structure": {"cell": {"a": 3.037, "c": 9.075}, "sites": [["Ti", "2g", 0, 0, 0.1637], ["Co", "1c", 0.5, 0.5, 0], ["Co", "2h", 0.5, 0.5, 0.3062], ["In", "1b", 0, 0, 0.5]], "relaxed_in": "r²SCAN", "starting_structure": "a calculated one from the Alexandria database"}, "values": {"plasma_frequency_eV": 3.12, "rms_fermi_velocity_1e5_m_per_s": 4.09, "resistivity_times_mean_free_path_1e-16_ohm_m2": 24.1, "lowest_plasma_frequency_eV": 1.37, "highest_plasma_frequency_eV": 3.7, "resistivity_times_mean_free_path_along_best_axis_1e-16_ohm_m2": 17.4, "resistivity_times_mean_free_path_along_worst_axis_1e-16_ohm_m2": 103, "spin_polarisation_of_current_percent": 16}, "ground_state": {"method": "r²SCAN", "program": "dft", "energy_above_hull_meV_per_atom": 35, "magnetic_order": "ferrimagnetic", "kind_of_order_is_decided_in_this_method": false}, "notes_on_the_results": {"notes": ["The plasma frequency is 3.70 eV in the ab plane and 1.37 along c, with a root mean square of 3.12.", "The resistivity times λ is 17.4 × 10⁻¹⁶ Ω m² in the ab plane and 103 along c, with a harmonic mean of 24.1.", "The mean plasma frequency is 2.38 eV for the majority spin and 2.02 eV for the minority spin, which add in squares. In these sums the two spins have 0.07 and 0.24 states per eV and atom, with root-mean-square velocities of 6.37 and 3.04 × 10⁵ m/s. With one relaxation time, the current's spin polarisation is 16%, in favour of the majority spin.", "The remaining notes are on the crystal's structure and ground state.", "Another structure of this formula, one built by analogy with a form of Ti₂Co₃Ga, in space group P-3m1, lies 23 meV per atom below the crystal.", "The magnetic order is undecided, since the lowest states are too close to rank with confidence."]}, "run_times": {"this_property": ["r²SCAN single point with band energies (6 atoms, 1,024 k-points, bands at 98 k-points, spin-polarised): 26 s on 4 vCPUs (Intel Xeon).", "r²SCAN single point with band energies, 2 runs (6 atoms, 1,024 k-points, spin-polarised): 13 s (bands at 216 k-points) and 16 s (bands at 320 k-points) on 16 vCPUs (AMD EPYC).", "BoltzTraP2, band interpolation and Boltzmann transport, 2 runs (6 atoms): 8 s (8 bands, 98 irreducible k-points) and 8 s (7 bands, 216 irreducible k-points) on 4 vCPUs (AMD EPYC).", "Together these used 11 vCPU-minutes."]}}